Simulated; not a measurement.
{"formula": "KTlTeCl6", "space_group": "P-31c", "property": "relaxed structure and formation energy", "method": {"name": "r²SCAN+rVV10", "program": "our DFT code"}, "notes": ["A learned potential took the relaxation's first steps, and DFT finished it. No distortion of lower symmetry was looked for, except any that an order of spins or orbitals brings, so the crystal may be unstable against one.", "The values with spin–orbit coupling rest on a further run, with no atom moved. All the others leave it out. In our tests on six compounds, our DFT code and VASP differed by 0.01 eV per atom on average in the coupling's effect on the formation energy.", "The hull is built from a list of measured and predicted phases of these elements, in the same method. Most of those were relaxed by a learned potential and then loosely by DFT, which in a few left the potential's cell as it was.", "Without spin–orbit coupling, which lowers free atoms of Tl, Pb, Bi and Po, the cohesive energy is too high.", "The formation energy is relative to bcc K, hcp Tl, trigonal Te and Cl₂ molecules.", "Our list of phases has no other structure of this formula, so none was compared.", "Without spin–orbit coupling, the gap in r²SCAN+rVV10 of a halide of Tl or Pb is typically about 10% too narrow.", "With spin–orbit coupling a gap in r²SCAN+rVV10 is usually too narrow, so it needn't be nearer the real one than the gap without."], "values": {"formation_energy_eV_per_atom": -1.218, "energy_above_hull_meV_per_atom": 60, "cohesive_energy_eV_per_atom": 2.73, "band_gap_eV": 2.52, "gap_is_direct": true, "least_direct_gap_eV": 2.52, "density_g_per_cm3": 3.3, "volume_Å3_per_atom": 32.6, "magnetic_order": "none", "formation_energy_with_spin_orbit_eV_per_atom": -1.191, "band_gap_with_spin_orbit_eV": 2.06, "least_direct_gap_with_spin_orbit_eV": 2.06, "dimensions_of_bonding": 3, "is_polar": false, "nearest_neighbours_Å": {"Te–Cl": 2.56, "K–Cl": 3.11, "Tl–Cl": 3.15}, "neighbours": {"K": "6 Cl at 3.11 Å [KCl₆ octahedron, angles 70 to 100°]", "Tl": "6 Cl at 3.15 Å [TlCl₆ octahedron, angles 81 to 99°]", "Te": "6 Cl at 2.56 Å [TeCl₆ octahedron]", "Cl": "1 Te at 2.56 Å, 1 K at 3.11 Å and 1 Tl at 3.15 Å"}, "lowest_mixture_of_other_formulas": [{"formula": "K2TeCl6", "space_group": "P2_1/c", "share_of_atoms": 0.5, "formation_energy_eV_per_atom": -1.523, "structure_is_by_analogy": true}, {"formula": "Tl2TeCl6", "space_group": "P2_1/c", "share_of_atoms": 0.5, "formation_energy_eV_per_atom": -1.033, "structure_is_by_analogy": true}], "energy_above_that_mixture_meV_per_atom": 60}, "structure": {"cell": {"a": 7.559, "c": 11.858}, "sites": [["K", "2c", "1/3", "2/3", 0.25], ["Tl", "2b", 0, 0, 0], ["Te", "2d", "2/3", "1/3", 0.25], ["Cl", "12i", 0.0555, 0.3908, 0.6263]], "relaxed_in": "r²SCAN+rVV10", "before_relaxation": {"source": "a calculated one from the Alexandria database", "space_group": "P-31c", "cell": {"a": 7.651, "c": 12.7}, "sites": [["K", "2c", "1/3", "2/3", 0.25], ["Tl", "2b", 0, 0, 0], ["Te", "2d", "2/3", "1/3", 0.25], ["Cl", "12i", 0.0586, 0.3916, 0.633]]}}, "notes_on_the_results": {"notes": ["Through its 6 Cl, Tl shares corners with 6 Te. Through its 6 Cl, Te shares corners with 6 Tl. That count leaves out K.", "The Tl₂TeCl₆ in the mixture lies 2 meV per atom below a measured form, which is in space group Fm-3m (COD 1010192).", "No moments survive from a start with parallel spins.", "The band gap is direct, at Γ."], "on_the_method": {"known_error": "On compounds with a large volume per atom in our tests, it missed measured formation enthalpies by 0.06 eV per atom and volumes by 1.7% on average. Its competing phases and elements may have used any of our builds. Put on one zero, their energies agreed within 0.13 meV per atom in nine of ten, but about one magnetic run in fifty ended in another state."}}, "run_times": {"relaxation_and_ground_state": ["The learned potential PET-MAD, first guess at the structure, which DFT may not use (18 atoms): 9 s on 4 vCPUs (Intel Xeon).", "Our DFT code, r²SCAN+rVV10 single point, 2 runs (18 atoms): 13 s (12 k-points) and 37 s (18 k-points, spin-polarised) on 4 vCPUs (Intel Xeon).", "Our DFT code, r²SCAN+rVV10 relaxation, 2 runs (18 atoms): 11 s (81 k-points, 2 steps) and 12 s (18 k-points, 7 steps) on 16 vCPUs (Intel Xeon).", "Our DFT code, r²SCAN+rVV10 single point with band energies (18 atoms, 18 k-points, bands at 24 k-points): 12 s on 16 vCPUs (Intel Xeon).", "Our DFT code, r²SCAN+rVV10 single point with band energies (18 atoms, 18 k-points, bands at 3 k-points): 20 s on 4 vCPUs (Intel Xeon).", "Our DFT code, r²SCAN+rVV10+SOC single point with band energies, 2 runs (18 atoms, 12 k-points): 18 s (bands at 8 k-points) and 22 s (with a search for the band edges over many further k-points) on 16 vCPUs (Intel Xeon).", "Together these used 25 vCPU-minutes."]}}